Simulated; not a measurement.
{"formula": "SrSnGe", "space_group": "P3m1", "property": "optical response and colour of a metal", "method": {"name": "r²SCAN", "program": "dft", "known_error": "In our tests on 21 metals, its reflectance near 633 nm missed the measured one by 4 percentage points in the median, but by 19 to 28 in copper, TiN and AuAl₂, and in an earlier test by 38 in VN."}, "notes": ["The spectrum is that of independent particles, without local fields or spin–orbit coupling. The free electrons' damping isn't calculated, but taken as 0.1 eV. The transitions between bands are smeared by 0.1 eV, and their lifetimes, which would smooth peaks and dips, are left out.", "A reflectance is a flat surface's at normal incidence, and the colour is that of its mirror reflection in daylight. They and ε are means over polarisations. The film is free-standing and has that mean ε, and the sunlight is AM1.5G. The sphere is far smaller than the wavelength, and a value for a range is a mean over photon energy."], "caution": "Some of these results are doubtful; see the notes after them.", "structure": {"cell": {"a": 4.337, "c": 5.393}, "sites": [["Sr", "1a", 0, 0, 0], ["Sn", "1b", "1/3", "2/3", 0.4361], ["Ge", "1c", "2/3", "1/3", 0.6477]], "relaxed_in": "r²SCAN", "starting_structure": "a guess, made by putting other elements into another crystal's structure, and relaxing or resizing it with learned potentials"}, "values": {"unscreened_plasma_energy_of_free_electrons_eV": null, "polarisation_of_plasmon_and_onset": "none, as they are those of the mean ε", "lowest_plasmon_eV": null, "interband_onset_eV": null, "reflectance_percent": {"450 nm": 50, "550 nm": 50, "633 nm": 49, "650 nm": 48}, "permittivity_at_633_nm": {"ε1": 22, "ε2": 18}, "interband_ε2": {"0.5 eV": 9.1, "0.75 eV": 7.4, "1 eV": 7.9, "1.25 eV": 8.9, "1.5 eV": 8.2, "2 eV": 19, "3 eV": 21, "5 eV": 7.7}, "colour_CIELAB": {"L*": 76, "a*": -2, "b*": 0, "C*": 2}, "sunlight_absorbed_by_an_opaque_piece_percent": 55, "daylight_through_a_10_nm_film_percent": 19, "width_of_hyperbolic_range_eV": 0.0, "absorption_of_a_small_sphere_in_water_um2_per_um3": {"400 to 700 nm": 8.4, "700 to 1350 nm": 2.2}, "mean_interband_ε2_from_800_to_2500_nm": 8.3}, "ground_state": {"method": "r²SCAN", "program": "dft", "energy_above_hull_meV_per_atom": 4, "magnetic_order": "none"}, "notes_on_the_results": {"notes": ["In this method it is a semimetal, whose few free carriers depend on how the Fermi level is smeared. Their plasma energy comes out about 0.9 eV (1.0 across c and 0.7 along c), which is too rough to count as a value, and the plasmon gets none either.", "Up to 8 eV, the mean ε₂ of the transitions between bands has a local peak of 23 at 2.4 eV. It is already over 1 at 0.3 eV, the lowest energy that is looked at, so no onset is given.", "At 633 nm, depending on the polarisation, it reflects 50% across c and 48% along c, a contrast of 2 points.", "The absorption of a small sphere of it in water has no strong, clear peak between 0.5 and 5 eV, but rises to 67 μm² per μm³ by 5 eV. The sphere's plasmon needs ε₁ near −3.5 and a small ε₂.", "From 3.21 eV to 4.00 eV, ε₁ is negative for one polarisation and positive for another, and that is the widest of several such stretches. But to count as hyperbolic it has to be larger in size than ε₂ in both, and no such range is 0.05 eV wide. Within that stretch it comes nearest at 3.80 eV, where ε is −11 + 16i across c and 4.4 + 13i along c.", "The remaining notes are on the crystal's structure and ground state.", "The ground state's bands, in r²SCAN, touch or overlap only slightly, and that functional can close a real gap."]}, "run_times": {"this_property": ["r²SCAN single point with independent-particle optics (3 atoms, 448 k-points, 49 bands, k·p interpolation between the k-points): 27 s on 4 vCPUs (AMD EPYC)."]}}